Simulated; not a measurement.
{"formula": "MgPtF6", "space_group": "C2/m", "property": "Bader charges", "method": {"name": "r²SCAN+rVV10, with Bader's analysis of the density", "program": "our DFT code", "known_error": "In our tests on over 100 crystals, our DFT code's and VASP's mean charges of an element differed by 0.01 e in the median, and by about 0.3 e at most, in perchlorates, where our DFT code's match a calculation with all the electrons."}, "notes": ["A Bader charge is not an oxidation state: in a salt it's usually smaller, and in an alloy it also counts how the atoms share the space.", "Our own script averages the atoms' charges, and gives any maximum of the density on a bond between two like atoms of a non-metal or metalloid to those atoms.", "The values leave out spin–orbit coupling.", "The remaining notes are on the crystal's structure and ground state.", "In our tests on compounds of Rh, Ir, Pd, Pt or Au with oxygen or a halogen, the gap in r²SCAN+rVV10 was typically 30 to 50% narrower than HSE06's, which may itself be too wide."], "caution": "The crystal's structure or ground state is in some doubt; see the notes after the results.", "values": {"mean_charges_e": {"Mg": 1.8, "Pt": 2.06, "F": -0.64}, "mean_basin_volumes_Å3": {"Mg": 4.6, "Pt": 12.1, "F": 13.5}}, "structure": {"cell": {"a": 4.947, "b": 8.172, "c": 4.953, "beta": 103.25}, "sites": [["Mg", "2a", 0, 0, 0], ["Pt", "2d", 0, 0.5, 0.5], ["F", "4i", 0.2455, 0, 0.7429], ["F", "8j", 0.2391, 0.3472, 0.7475]], "relaxed_in": "r²SCAN+rVV10", "starting_structure": "a calculated one from the Alexandria database"}, "ground_state": {"method": "r²SCAN+rVV10", "program": "our DFT code", "energy_above_hull_meV_per_atom": 51, "magnetic_order": "none"}, "notes_on_the_results": {"notes": ["The remaining notes are on the crystal's structure and ground state.", "The crystal lies 51 meV per atom above another structure of this formula, one built by analogy with a form of MgPdF₆, in space group R-3."]}, "run_times": {"this_property": ["Our DFT code, r²SCAN+rVV10 single point with Bader charges (8 atoms, 378 k-points): 15 s on 4 vCPUs (AMD EPYC)."]}}